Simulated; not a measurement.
{"formula": "Ba2PdZrO6", "space_group": "Fm-3m", "property": "dielectric response", "method": {"name": "r²SCAN perturbation theory, at 0 K", "program": "dft"}, "notes": ["In our tests on crystals that have gaps under 1.5 eV and no Pb or Bi, the electronic permittivity was up to 40% off.", "The indices and the reflectance, at normal incidence, hold well below the gap and above the vibrations, and the polarisability is by Clausius and Mossotti's relation.", "Tensors have x along a and y in the plane of a and b, and a Born tensor is that of the atom at its site's listed position, with a row for each direction of the field.", "The listed frequencies are harmonic, at Γ and transverse, with each degenerate set given once. Stability away from Γ wasn't calculated.", "The remaining notes are on the crystal's structure and ground state.", "In our tests on compounds of Rh, Ir, Pd, Pt or Au with oxygen or a halogen, the gap in r²SCAN was typically 30 to 50% narrower than HSE06's, which may itself be too wide."], "caution": "Some of these results are doubtful; see the notes after them.", "structure": {"cell": {"a": 8.191}, "sites": [["Ba", "8c", 0.25, 0.25, 0.25], ["Pd", "4a", 0, 0, 0], ["Zr", "4b", 0.5, 0.5, 0.5], ["O", "24e", 0.2458, 0, 0]], "relaxed_in": "r²SCAN", "starting_structure": "a calculated one from the Alexandria database"}, "values": {"static_permittivity": 24.2, "electronic_permittivity": 6.43, "ionic_permittivity": 17.7, "refractive_index": 2.54, "principal_refractive_indices": [2.535, 2.535, 2.535], "birefringence": 0.0, "reflectance_below_the_gap": 0.189, "electronic_polarisability_Å3_per_formula_unit": 21.1, "static_permittivity_tensor": [[24.2, 0, 0], [0, 24.2, 0], [0, 0, 24.2]], "electronic_permittivity_tensor": [[6.43, 0, 0], [0, 6.43, 0], [0, 0, 6.43]], "born_charges_e": [{"site": "Ba", "mean": 2.75}, {"site": "Pd", "mean": 3.88}, {"site": "Zr", "mean": 7.62}, {"site": "O", "mean": -2.83, "tensor": [[-5.23, 0, 0], [0, -1.64, 0], [0, 0, -1.64]]}], "infrared_active_frequencies_cm-1": [137, 255, 349, 514], "permittivity_that_each_adds": [4.8, 7.65, 1.39, 3.88], "other_optical_frequencies_cm-1": [120, 131, 287, 351, 633, 749], "highest_polar_longitudinal_frequency_cm-1": 698}, "ground_state": {"method": "r²SCAN", "program": "dft", "energy_above_hull_meV_per_atom": 9, "magnetic_order": "none"}, "notes_on_the_results": {"notes": ["The k-mesh may be coarse for the vibrations. It wasn't refined further, since a small error in their forces would change the static permittivity by under 4%.", "The least direct gap is only 1.46 eV in r²SCAN, whose gaps are usually too narrow, so the electronic permittivity and the figures that grow with it may be too large. In our tests r²SCAN's ε∞ was 7% above measurement in GaAs, but 29% in Cu₂O, whose band edge has d states.", "Of the 17.7 that the ions add to the mean permittivity, 7.65 comes from the vibration at 255 cm⁻¹ (kinetic energy 72% Zr and 20% O), 4.80 from that at 137 cm⁻¹ (51% Ba, 21% Pd, 17% O and 11% Zr) and 3.88 from that at 514 cm⁻¹ (91% O). The polar vibrations' mean frequency, weighted by what each adds and taken over inverse squares, is 211 cm⁻¹.", "The lowest optical vibration's kinetic energy is 100% Ba, and the highest one's 100% O.", "The structure's symmetry forbids piezoelectricity."], "on_the_method": {"known_error": "In our tests against measurements, in r²SCAN, electronic permittivities over 5, in transition metals' compounds, were typically 16% too high (12 crystals), and static ones from 20 to 40 were 16% off (20, mostly measured at room temperature)."}}, "run_times": {"this_property": ["r²SCAN DFPT Γ-point phonons, permittivity and Born charges with their ground state (10 atoms, 6×6×6 k-mesh, further k-points of its own for the field's response): 35 s on 16 vCPUs (AMD EPYC)."]}}